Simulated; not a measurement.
{"fragment": "SiF2N(CH3)2", "formula": "SiC2H6NF2", "face": "CoSi₂(110)", "about": "Part of a network of reactions for the thermal atomic layer deposition of CoSi2 on itself. The slab was cut from the crystal at rev-vdW-DF2's lattice (a = 5.349 Å), and is 7.6 Å thick, with its lowest 60% of atoms held and Co and Si outermost. In rev-vdW-DF2 its surface energy is 16% above that of the lowest face that was tried, (111), at chemical potentials midway between those of the film's equilibria with its two neighbouring solids. In rev-vdW-DF2's tests of this slab with Cl, CO and an adatom, a finer k-mesh than the energies' moved an energy of adsorption by up to 0.03 eV (1.8%), a wider cell (where the site was the same) by 0.02 eV (1.3%), and more held layers by 0.03 eV (1.8%), where the percentages are of those energies' mean size.", "method": "Plane-wave PAW DFT. rev-vdW-DF2 made the structures and vibrations, from starts that learned potentials proposed, and r²SCAN+rVV10, optB88-vdW and RPBE are single points on those structures. optB88-vdW is close kin to rev-vdW-DF2, so their agreement shows little, and RPBE has no dispersion, so it binds large fragments too weakly. A star marks what is adsorbed. Each fragment is alone in its cell on a clean face, where a film that grows is crowded and rough. Energies are electronic, with no zero-point energy unless they say so. The slab is Co30Si60, with its lowest 54 atoms held, in a cell of 1.21 nm² by 25 Å, with a dipole correction. Its k-mesh is 2×2 shifted for structures and 3×3 shifted for energies, which are extrapolated from a Gaussian smearing of 0.2 eV. Each energy had a search for lower electronic states. rev-vdW-DF2's also tested for a magnet, and the other methods have spin only where it found one. Free molecules and solids were relaxed in rev-vdW-DF2 too, in cells and meshes of their own, and each method has one cutoff for them and the slab. Atoms count as bonded within 1.22 times the sum of their covalent radii plus 0.1 Å, and hollows of different stacking aren't told apart. Wavenumbers are with the slab held still, so by the reduced mass the stretch of a bond to one of its atoms is too low, by up to about half where that atom is much the lighter.", "search": "The learned potential PET-MAD relaxed 112 starts, which were made by docking it at random sites. It then tried 96 changes to the lowest. Another learned potential relaxed 144 more starts. DFT relaxed 5 of the proposed structures.", "known_errors": ["Against 9 binding energies of H, O and small molecules on Ru, Rh and Ir, derived from measurements, the mean absolute error was 0.33 eV (29% of the mean size) in rev-vdW-DF2, 0.49 (43%) in r²SCAN+rVV10, 0.33 (29%) in optB88-vdW and 0.29 (25%) in RPBE. In rev-vdW-DF2, all of them were too strong. RPBE's error is mostly that of NH₃ and two alkanes, which it binds too weakly or not at all. In rev-vdW-DF2, 7 differences between them of over 0.2 eV (0.61 on average) were 25% off, and 100% had the right sign. So rev-vdW-DF2 missed our pass mark (0.2 eV and 25%, with differences under 50% off and 85% right in sign). Trends between faces are barely tested. No measured case had a halogen, a precursor or a large ligand, or was on Mo or a compound.", "A random 75 early fragments were searched again, about three times as hard and from another seed. In rev-vdW-DF2 that found a state over 0.1 eV lower (3% of a mean formation energy) in 6 of them, by at most 0.8 eV. The larger ones among them had had about 50 to 65 starts on PET-MAD, where later ones have 112."], "first_starts_that_became_something_else_on_PET-MAD": {"SiFN(CH3)2* + F*": 1}, "formation_energy_eV": {"reaction": "2 CH4(g) + NH3(g) + SiH4(g) + 2 HF(g) → SiF2N(CH3)2* + 5.5 H2(g)", "rev-vdW-DF2": -2.53, "r²SCAN+rVV10": -2.7, "optB88-vdW": -2.67, "RPBE": -0.64, "range": "2.06 eV, 96% of their mean size (0.17 eV without RPBE)", "signs": "agree"}, "in_rev-vdW-DF2": {"bonded": "N to 1 Si; Si to 1 Co and 1 Si", "bonds_to_the_slab_Å": {"N5–Si(s)": [2.04], "Si10–Co(s)": [2.18], "Si10–Si(s)": [2.76]}, "own_bonds_Å": {"C1–N5": 1.49, "N5–C6": 1.49, "N5–Si10": 1.9, "Si10–F11": 1.62, "Si10–F12": 1.62}, "bader_charge_e": -0.17, "bader_charges_e": {"C1": 0.28, "N5": -1.46, "C6": 0.28, "Si10": 2.27, "F11": -0.86, "F12": -0.86}, "work_function_eV": {"clean": 5.09, "with_it": 4.76}, "d_band_centre_of_the_bonded_atoms_when_clean_eV": -1.17, "largest_move_of_a_slab_atom_Å": 0.24, "wavenumbers_cm-1": "41 77 85 148 179 189 200 213 240 272 317 322 350 389 487 528 802 830 869 1002 1073 1095 1142 1204 1384 1411 1417 1426 1438 1447 2924 2925 2998 3000 3007 3019", "poses_and_their_eV_above_it_on_the_structures_mesh": [["N to 1 Si; Si to 1 Co and 1 Si", 0.0], ["N to 1 Co; Si to 1 Co and 2 Si", 0.23], ["Si to 1 Co", 0.28], ["N to 1 Co; Si to 1 Co and 1 Si", 0.3]], "structure_Å": "C1 0.00 0.00 2.67; H2 0.97 -0.51 2.52; H3 0.02 0.97 2.16; H4 -0.16 0.17 3.75; N5 -1.10 -0.85 2.13; C6 -1.08 -2.15 2.85; H7 -0.12 -2.66 2.67; H8 -1.90 -2.79 2.49; H9 -1.21 -1.98 3.93; Si10 -2.75 0.08 2.14; F11 -3.65 -0.87 3.09; F12 -2.44 1.33 3.13; Si(s) -1.27 -1.07 0.11; Co(s) -3.13 0.33 0.00"}, "run_times": ["a search for a fragment's poses with the learned potential PET-MAD (102 atoms): 1,076 s on 16 vCPUs (AMD EPYC).", "relaxations with a learned potential, and not DFT (102 atoms): 37 s on one shared H100.", "rev-vdW-DF2 relaxation of a slab, 6 runs (90 to 102 atoms): 25 to 406 s each on 16 vCPUs (AMD EPYC, Intel Xeon).", "rev-vdW-DF2 single point on a slab, with a search for lower electronic states, 3 runs (90 to 102 atoms): 59 to 470 s each on 16 vCPUs (AMD EPYC, Intel Xeon).", "r²SCAN+rVV10 single point on a slab, with a search for lower electronic states, 2 runs (90 to 102 atoms): 132 to 451 s each on 16 vCPUs (AMD EPYC, Intel Xeon).", "optB88-vdW single point on a slab, with a search for lower electronic states, 2 runs (90 to 102 atoms): 48 to 154 s each on 16 vCPUs (AMD EPYC, Intel Xeon).", "RPBE single point on a slab, with a search for lower electronic states, 2 runs (90 to 102 atoms): 38 to 75 s each on 16 vCPUs (AMD EPYC, Intel Xeon).", "rev-vdW-DF2 force constants of an adsorbate by finite differences in the DFT code, 2 runs (102 atoms): 839 to 1,978 s each on 16 vCPUs (Intel Xeon)."]}